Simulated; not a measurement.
{"formula": "C10H16N6NiO6", "space_group": "P2_1/c", "property": "orbital make-up of the electronic states", "method": {"name": "r²SCAN+rVV10, with Löwdin's projections of the states", "program": "our DFT code", "known_error": "In our tests on 61 crystals, our DFT code and VASP agreed within 0.05 eV on a centre and 1 point on a share nine times in ten, but another choice of orbitals often changes a share by 10 to 60% of itself, and typically moves a centre by 0.1 eV, or by 0.3 for an early metal's d and 0.7 for a metal's p."}, "notes": ["Our DFT code projects the states on free atoms' orbitals, made orthogonal by Löwdin's method, and our own script averages over energy, so counts and shares are approximate.", "A shell's centre is the mean energy of the middle 80% of its filled states, over all its element's atoms, and its marks are the means around their 10% and 90% points. Its count includes its share of the bonds, so a formally empty shell has one too.", "What a shell has below the lowest energy that is counted, as in the 2s bands of N, O and F, is left out, so its count can be short.", "Energies are from the valence-band top, and states are counted down to −12 eV. A shell may have gaps between its marks, so its centre is a mean and needn't be a level. Weight in a distant band can pull a mark far out, and the centre too.", "The shares of the highest filled and the lowest empty state are means over any states that are degenerate with them. Those within 0.3 eV can differ, since a flatter band nearby can outweigh that state.", "The rest of the states lies in shells that aren't named, such as most elements' outer s, or in no orbital, as between the atoms. Most metals' empty p shells aren't projected on, so their neighbours' counts and shares take in part of that weight.", "The remaining notes are on the crystal's structure and ground state.", "Without a U, the gap in r²SCAN+rVV10 of a compound with moments on an open d shell can be several times too narrow.", "r²SCAN+rVV10 can choose the wrong magnetic order, or give one to a crystal that really has none."], "caution": "The crystal's structure or ground state is in some doubt; see the notes after the results.", "structure": {"cell": {"a": 5.242, "b": 15.88, "c": 8.907, "beta": 99.46}, "sites": [["Ni", "2a", 0, 0, 0], ["C", "4e", 0.0489, 0.1772, 0.031], ["C", "4e", 0.1257, 0.2382, 0.5206], ["C", "4e", 0.1381, 0.6504, 0.374], ["C", "4e", 0.2683, 0.5455, 0.826], ["C", "4e", 0.4113, 0.6902, 0.2018], ["O", "4e", 0.24, 0.7133, 0.3061], ["O", "4e", 0.3196, 0.5193, 0.6789], ["O", "4e", 0.333, 0.1311, 0.8861], ["N", "4e", 0.1548, 0.115, 0.9622], ["N", "4e", 0.1838, 0.5713, 0.3641], ["N", "4e", 0.1891, 0.1691, 0.5077], ["H", "4e", 0.1262, 0.5963, 0.8148], ["H", "4e", 0.193, 0.0088, 0.3792], ["H", "4e", 0.3247, 0.555, 0.3038], ["H", "4e", 0.304, 0.6556, 0.1059], ["H", "4e", 0.4481, 0.567, 0.8948], ["H", "4e", 0.4462, 0.5593, 0.6475], ["H", "4e", 0.4296, 0.1518, 0.2412], ["H", "4e", 0.485, 0.7491, 0.1643]], "relaxed_in": "r²SCAN+rVV10", "starting_structure": "a measured one from the Crystallography Open Database"}, "values": {"filled_shells": {"Ni 3d": {"electrons_per_atom": 8.3, "centre_eV": -2.14, "lower_mark_eV": -5.0, "upper_mark_eV": -1.0}, "C 2p": {"electrons_per_atom": 2.4, "centre_eV": -6.12, "lower_mark_eV": -9.7, "upper_mark_eV": -3.1}, "O 2p": {"electrons_per_atom": 4.3, "centre_eV": -5.19, "lower_mark_eV": -8.9, "upper_mark_eV": -1.5}, "N 2p": {"electrons_per_atom": 3.5, "centre_eV": -5.24, "lower_mark_eV": -9.0, "upper_mark_eV": -2.0}, "H 1s": {"electrons_per_atom": 0.6, "centre_eV": -6.17, "lower_mark_eV": -9.8, "upper_mark_eV": -3.2}}, "shares_within_0.3_eV_of_the_valence_band_top_percent": {"Ni 3d": 30, "N 2p": 29, "O 2p": 24, "C 2p": 3, "H 1s": 1, "the rest": 13}, "shares_within_0.3_eV_of_the_conduction_band_bottom_percent": {"N 2p": 51, "O 2p": 24, "C 2p": 21, "H 1s": 1, "the rest": 3}, "shares_of_the_highest_filled_state_percent": {"Ni 3d": 29, "N 2p": 28, "O 2p": 26, "C 2p": 3, "H 1s": 1, "the rest": 13}, "shares_of_the_lowest_empty_state_percent": {"N 2p": 51, "O 2p": 25, "C 2p": 20, "H 1s": 1, "the rest": 3}, "other_spins_edge_below_the_valence_band_top_eV": 0.88, "other_spins_edge_above_the_conduction_band_bottom_eV": 0.07, "top_and_bottom_have_opposite_spins": false}, "ground_state": {"method": "r²SCAN+rVV10", "program": "our DFT code", "energy_above_hull_meV_per_atom": 352, "magnetic_order": "ferromagnetic", "kind_of_order_is_decided_in_this_method": false}, "notes_on_the_results": {"notes": ["The remaining notes are on the crystal's structure and ground state.", "The magnetic order is undecided, since the lowest states are too close to rank with confidence."]}, "run_times": {"this_property": ["Our DFT code, r²SCAN+rVV10 single point with density of states (78 atoms, 45 k-points, 308-point k-mesh for the density of states, spin-polarised): 4.8 min on 16 vCPUs (AMD EPYC)."]}}